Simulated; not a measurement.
{"formula": "Ca2CoPdN", "space_group": "P4/mmm", "property": "magnetic moments under pressure", "method": {"name": "r²SCAN, from cells of slightly less and more volume with the shape and atoms relaxed, at 0 K", "program": "dft", "known_error": "In our tests of r²SCAN on three strongly magnetic metals, the net moment's fall with pressure was within 12% of the measured one in two of them, but three times too small in YFe₂, and in 29 crystals whose d ln m/d ln V was 1 or more, another meta-GGA found no magnetic order in half, and typically differed by a factor of two in the rest."}, "notes": ["The remaining notes are on the crystal's structure and ground state.", "r²SCAN can give a metal moments that are too large, or that the real one lacks, and can choose the wrong order.", "r²SCAN puts the magnetic metals Cr, Fe and Co too low in energy beside many of their compounds, so this crystal's energy above the hull may be too high."], "caution": "The crystal's structure or ground state is in some doubt; see the notes after the results.", "values": {"log_moment_slope_with_log_volume": 0.76, "hydrostatic_bulk_modulus_GPa": 79.2}, "structure": {"cell": {"a": 4.994, "c": 3.537}, "sites": [["Ca", "2e", 0, 0.5, 0.5], ["Co", "1a", 0, 0, 0], ["Pd", "1c", 0.5, 0.5, 0], ["N", "1b", 0, 0, 0.5]], "relaxed_in": "r²SCAN", "starting_structure": "a calculated one from the Alexandria database"}, "ground_state": {"method": "r²SCAN", "program": "dft", "energy_above_hull_meV_per_atom": 42, "magnetic_order": "antiferromagnetic"}, "notes_on_the_results": {"notes": ["With 2% less and more volume (steps of 0.02 in ln V), and the shape and atoms relaxed, in the same magnetic order, the pressure changes by +1.65 and −1.52 GPa, which is a bulk modulus of 79.2 GPa. Each 1% of volume changes a by 0.41% and c by 0.17%.", "The integral of the spin density's size, which is 0.38 μB per atom, changes by −1.53% when squeezed and by +1.50% when stretched, so d ln m/d ln V is 0.76.", "The remaining notes are on the crystal's structure and ground state.", "The ground state's bands, in r²SCAN, touch or overlap only slightly, and that functional can close a real gap."]}, "run_times": {"this_property": ["r²SCAN relaxation in a fixed cell, 6 runs (10 atoms, 490 k-points, spin-polarised, 1 step): 17 to 19 s each on 16 vCPUs (AMD EPYC), summing to 1.8 min."]}}